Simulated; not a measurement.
{"formula": "Mg8Pd2Bi", "space_group": "C2/m", "property": "electric field gradients and quadrupole couplings", "method": {"name": "r²SCAN", "program": "our DFT code", "known_error": "In our tests on 74 crystals, 83 quadrupole couplings of various elements lay typically 10% from the measured ones, and within 25% four times in five, though small ones can be far off."}, "notes": ["The gradients are for atoms at rest. Vzz is the tensor's principal value of largest size. A coupling is the size of eQVzz/h, for the isotope's tabulated quadrupole moment Q (Stone, IAEA, INDC(NDS)-0833, 2021, and for Bi arXiv:2503.19488). A site's number counts its element's sites in the structure's order. The gradients are calculated with harder PAW data than usual, which can change the gradients at elements other than Bi by about a tenth.", "Spin–orbit coupling is left out, which can move the gradients at and beside Bi. In our tests it moved some heavy elements' by next to nothing, and Bi's in Bi₂Se₃ by over half.", "The gradient at Pd is what is left of large parts that cancel. In our repeats of gradients over 0.3 × 10²¹ V/m² that passed our other checks, our DFT code's and VASP's sizes differed by over a quarter at 3 of 36 sites of Pd and 12 of 55 of Pt."], "caution": "Some of these results are doubtful; see the notes after them.", "values": {"sites": {"Mg1": {"Vzz_1e21_V_per_m2": -1.6, "asymmetry": 0.9, "isotope": "25Mg", "quadrupole_coupling_size_MHz": 7.7, "highest_NQR_line_MHz": 2.07}, "Mg2": {"Vzz_1e21_V_per_m2": -1.19, "asymmetry": 0.88, "isotope": "25Mg", "quadrupole_coupling_size_MHz": 5.72, "highest_NQR_line_MHz": 1.54}, "Mg3": {"Vzz_1e21_V_per_m2": 1.58, "asymmetry": 0.78, "isotope": "25Mg", "quadrupole_coupling_size_MHz": 7.59, "highest_NQR_line_MHz": 2.08}, "Mg4": {"Vzz_1e21_V_per_m2": -1.08, "asymmetry": 0.17, "isotope": "25Mg", "quadrupole_coupling_size_MHz": 5.18, "highest_NQR_line_MHz": 1.54}, "Pd": {"Vzz_1e21_V_per_m2": -2.4, "asymmetry": 0.07, "isotope": "105Pd", "quadrupole_coupling_size_MHz": 38.3, "highest_NQR_line_MHz": 11.5}, "Bi": {"Vzz_1e21_V_per_m2": -18.1, "asymmetry": 0.64, "Vzz_axis": "along b", "isotope": "209Bi", "quadrupole_coupling_size_MHz": 185, "highest_NQR_line_MHz": 29.8}}}, "structure": {"cell": {"a": 16.217, "b": 4.384, "c": 6.993, "beta": 111.84}, "sites": [["Mg", "4i", 0.1027, 0, 0.478], ["Mg", "4i", 0.1815, 0, 0.9461], ["Mg", "4i", 0.3011, 0, 0.693], ["Mg", "4i", 0.4676, 0, 0.2624], ["Pd", "4i", 0.3157, 0, 0.3194], ["Bi", "2a", 0, 0, 0]], "relaxed_in": "r²SCAN", "starting_structure": "a calculated one from the Alexandria database"}, "ground_state": {"method": "r²SCAN", "program": "our DFT code", "energy_above_hull_meV_per_atom": 42, "magnetic_order": "none"}, "notes_on_the_results": {"notes": ["By Löwdin's projections, Bi's p orbital along the axis of Vzz holds 1.63 electrons, and the two across it 1.58 each on average. These counts move charge from anions to cations, so they compare only between sites with like neighbours, and to about 0.03 electron. In our tests an imbalance of under 0.2 electron followed the gradient poorly.", "At Mg1, Mg2, Mg3, Mg4 and Pd, a coarser mesh of k-points may change the gradient by up to a quarter, or by 0.04 × 10²¹ V/m² where it is small.", "Where the asymmetry is near 1, Vzz's sign and axis say little.", "The remaining notes are on the crystal's structure and ground state.", "The crystal's relaxation began in space group Cm with 11 atoms in the primitive cell, and ended within 0.03 Å of the higher symmetry of space group C2/m."]}, "run_times": {"this_property": ["Our DFT code, r²SCAN single point with electric field gradients, 2 runs (11 atoms, 800 eV cutoff): 35 s (432 k-points) and 2.1 min (972 k-points) on 16 vCPUs.", "Our DFT code, r²SCAN single point (11 atoms, 432 k-points): 20 s on 16 vCPUs (AMD EPYC).", "Together these used 49 vCPU-minutes."]}}